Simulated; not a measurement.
{"title": "A matched pair for the selective deposition of HfO₂: Hf(NMe₂)₄, with hexyne as the inhibitor, on oxidised W and on HfO₂", "precursor": "Hf(NMe₂)₄ [tetrakis(dimethylamido)hafnium]", "inhibitor": "hexyne [3-hexyne]", "co-reactant": "H₂O [water]", "series": ["Selective deposition: Hf(NMe₂)₄ [tetrakis(dimethylamido)hafnium], after hexyne [3-hexyne], on two surfaces. The first is each member in turn, and the second is amorphous HfO₂ with 6.7 OH per nm²", "Selective deposition: Hf(NMe₂)₄ [tetrakis(dimethylamido)hafnium], after each inhibitor, on two surfaces. The first is amorphous WO₃ with 4.1 OH per nm² (a model of tungsten's native oxide), and the second is amorphous HfO₂ with 6.7 OH per nm²"], "method": "Plane-wave PAW DFT, on periodic slabs. Learned potentials quenched any glass and proposed the poses and paths, and r²SCAN+rVV10 refined the lowest, so it gives the structures, bond lengths and charges. The other functionals' energies are single points on those structures, with hybrids only where the slab has a gap. A lower pose or path may exist, and only a few sorts of first reaction were searched. On a layer those were up to three sorts at what is left of the surface, and one attack on the inhibitor.", "known_errors": "Such calculations failed our test of whether they predict a measured selectivity. A kinetic rule, which we fixed beforehand, turned their energies into a call of growth on one surface, on the other, or with no selectivity. It was right for 22 of 50 published cases (44%), where always saying “no selectivity” is right for 25. Of the 25 selective cases it got 6 and had 3 backwards, and it called 9 of the other 25 selective. Where all the functionals agreed it was right for 19 of 38. On 24 further cases it got 11, as does that same guess. This tests the slabs, the energies and that rule together, and says nothing of any one energy's accuracy. The simpler comparisons of rates that are given here weren't tested themselves, and neither they nor the methods' agreement should be read as a forecast of whether or where a film grows. Each surface is one small, ideal patch, which is taken to stay as it is. A rate is that of the most reactive site that was found, however scarce, so a face with few such sites can seem as reactive as one with many. Steps, grain boundaries, dirt, later reactions, the precursor's decomposition in the gas and the growth of nuclei are left out, so a ratio of first steps' rates isn't a film's selectivity. This method's transition states missed our check against measurements: r²SCAN+rVV10 put 18 of 19, mostly of small molecules on silicon and metals, lower against the gas than experiments do, and was off by 0.38 eV on average (76% of their mean size, or 3.7 decades in a rate at 250 °C), and rev-vdW-DF2 by 0.30 eV (59%). A second check judged r²SCAN+rVV10's mean errors by pass marks that we fixed beforehand. Its measurements are mostly of small molecules, and its desorptions mostly of weakly bound ones, near 200 K. The 55 free-energy barriers to desorption from metals were 22% off, mostly too high, which passes, but is no better than guessing one value for all (rev-vdW-DF2 was 30% off, mostly too low, and misses). Without Au and Ag r²SCAN+rVV10's error is 32%, which would miss. The 31 on bare oxides and graphite were 18% off, which passes (rev-vdW-DF2 was 29% off, and misses). The 20 prefactors of desorption were 1.5 decades off, mostly too high, which only just passes, but is no better than guessing one value for all. The 16 free-energy barriers to a first reaction on metals were 26% off, mostly too low, which misses (rev-vdW-DF2 was 26% off, mostly too low, and misses). The 14 free-energy barriers to a layer's decomposition on metals were 51% off, mostly too high, which misses, and is no better than guessing one value for all (rev-vdW-DF2 was 50% off, and misses). The worst was four times too high, in a perfect layer that left its fragments no free site, and 3 more layers gave no value. The 10 chances that a precursor reacts at a collision were 4.2 decades off, too high in 8, which misses, and is no better than guessing one value for all (rev-vdW-DF2 was 4.0 decades off, too high in 8, and misses). About half of those references are our estimates from the dose that saturates a face, whereas the calculation is for its best site. The 12 chances that H₂ or CH₄ reacts at a collision with a metal were 1.6 decades off, too high in 12, which passes (rev-vdW-DF2 was 1.0 decades off, too high in 10, and passes). The 43 full layers' densities were 27% off, which misses. On metals the outcome was right for 42 of 43 molecules that react on heating, and 18 of 27 that leave whole, which misses. Another 5 of its slowest cases hadn't ended. No rate was checked for a precursor of Mo, Ru or Hf, on a native oxide, or for any precursor on a layer.", "definitions": "Energies are electronic ones, in eV, with no zero-point term. A binding energy, a top and a reaction energy count from the surface and the molecule apart, and are negative where they lie lower. A reaction's top is its highest saddle, or what stands in for one, and its products may lie higher still. Its barrier is that top above the whole molecule's bound state, as it's given. No barrier was searched between that state and the gas or a path's start, so the desorption barrier is taken as the binding's size. A reaction's values are those of the site where its path was followed, and its product may lie lower at another. A table of the fastest reaction's rates takes each method's own fastest at each temperature. But on a layer each reaction's way in from the gas was followed too, and gives the top where it's the harder step. A layer's loss counts from the intact layer, with any co-reactant apart. It's that of one of the better-held molecules, so a weaker one may go sooner, and the last ones later. A method that has no value for it is given r²SCAN+rVV10's in the fates. Those and the uptakes are a freshly dosed layer's, before any co-reactant. A star marks what is bound to the surface, and ·H a molecule or ligand that has taken up a hydrogen.", "rates": {"about": "Rates are by transition-state theory, from each named method's energies on r²SCAN+rVV10's structures, with a value for each temperature. The spread is the range of the methods' logarithms. rev-vdW-DF2 and optB88-vdW are close kin, so their agreement shows little. Gases are ideal, with their translation, rigid rotation, symmetry number and spin. Calculated vibrations are r²SCAN+rVV10's harmonic ones, of the whole molecule and of the surface's light atoms that it engages. A small imaginary one counts as real, and any under 50 cm⁻¹ is raised to that. Estimated vibrations come from a rule of ours, which turns a gas's rigid motions into soft vibrations and is fitted to calculated ones, so their prefactors are only typical ones. On 919 calculated states, most of them outside that fit, it misses the free energy's thermal part by 12% on average (about 13-fold in a rate at 280 °C), and by far more with bulky ligands, so it's shifted to match a like calculated state where there is one. For a bulky precursor that is bonded or reacting on an insulator's layer, that shift instead comes from fits of ours to how tightly its structure is held, made on about 4,000 calculated states. With each face left out in turn, they miss those states' thermal part by 5% on average (about threefold in a rate at 250 °C). They're less sure in the most crowded states, and at a top that is no saddle. Every site is taken to cover 0.2 nm², to match the calculated one, to ignore its neighbours and to trap each molecule that strikes it while it's empty. Desorption follows from that by detailed balance. “At once” marks a constant over kT/h, about 10¹³ s⁻¹, where this theory fails and no spread is given. A reaction's rate is how fast an unreacted site is converted for good, if that were its only reaction. A product can fall back until its by-product leaves, or until a further step uses it up, which is assumed to take a second. Only the time that a site spends unreacted is counted, so a rate can exceed that step's. A reaction with no barrier, whose product lies below the bound molecule, is taken straight from the gas, with no wait as that molecule, so its rate is an upper limit. A layer's group that leaves as a molecule counts as lost only once it's in the gas. The rate includes the wait for a molecule, so it can't exceed the collisions, and methods that all reach that limit may still differ on the barrier. Tunnelling, other conformers and a weakly bound molecule's free gliding are left out, so the spread isn't the whole error. These are single steps on an ideal face, and not rates of growth.", "celsius": [150, 250, 350], "pressures_Pa": {"precursor": 10, "inhibitor": 100, "co-reactant": 100}}, "surfaces": {"oxidised W": {"is": "amorphous WO₃ with 4.1 OH per nm² (a model of tungsten's native oxide)", "note": "This is one patch of 1.5 nm² of one glass, whose sites differ from each other and from other patches'. All of its W is W(VI), where a real native oxide has lower oxides and the metal beneath it, which can take or give electrons.", "slab's_band_edges_from_the_vacuum_eV": {"r²SCAN+rVV10": {"highest_filled": -8.19, "lowest_empty": -5.36}, "HSE06-D3(BJ)": {"highest_filled": -8.97, "lowest_empty": -5.14}}}, "HfO₂": {"is": "amorphous HfO₂ with 6.7 OH per nm²", "note": "This is one patch of 1.2 nm² of one glass, whose sites differ from each other and from other patches'.", "slab's_band_edges_from_the_vacuum_eV": {"r²SCAN+rVV10": {"highest_filled": -5.69, "lowest_empty": -1.4}, "HSE06-D3(BJ)": {"highest_filled": -6.39, "lowest_empty": -1.07}}}}, "precursor_on_the_clean_surfaces": {"oxidised W": {"doubts": ["Some of these results are doubtful; see the notes after them."], "whole_molecule": {"held_by": "1 bond between its Hf and the face's O and 1 bond between its N and the face's W", "shortest_distances_Å": {"its Hf to the face's O": 2.21, "its N to the face's W": 2.15}, "its_most_stretched_bond": "Hf–N, by 12%", "bader_charge_of_the_bound_molecule_e": 0.33, "binding_energy_eV": {"r²SCAN+rVV10": -1.95, "rev-vdW-DF2": -1.63, "optB88-vdW": -2.04, "HSE06-D3(BJ)": -1.67, "spread": "0.41 eV (21%)"}, "vibrations": "calculated", "desorption": {"log10_rate_constant_per_second": {"r²SCAN+rVV10": [0.3, 4.4, 7.1], "rev-vdW-DF2": [4.1, 7.5, 9.7], "optB88-vdW": [-0.8, 3.5, 6.4], "HSE06-D3(BJ)": [3.7, 7.1, 9.5], "spread": [4.9, 4.0, 3.3]}}}, "fastest_reaction_by_r²SCAN+rVV10_at_250_C": {"equation": "Hf(NMe₂)₄ → HfC₈H₂₄N₄(H₂)*, with what it took from the face in brackets", "doubts": ["Some of these results are doubtful; see the notes after them."], "sort": "a reaction in which the face's O–H bond parts", "bader_charge_of_the_gas's_atoms_at_its_end_e": 0.83, "reaction_energy_eV": {"r²SCAN+rVV10": -3.5, "rev-vdW-DF2": -3.1, "optB88-vdW": -3.56, "HSE06-D3(BJ)": -3.72, "ωB97M-V": -3.63, "spread": "0.62 eV (18%)"}, "vibrations": "calculated", "notes_on_the_results": {"doubts": ["No barrier was found on the path to its product, so its rate is an upper limit."]}}, "other_reactions": [{"equation": "Hf(NMe₂)₄ → Hf(NMe₂)₃* + NMe₂*", "doubts": ["Some of these results are doubtful; see the notes after them."], "r²SCAN+rVV10": {"reaction_energy_eV": -2.1}, "notes_on_the_results": {"doubts": ["At 250 °C its product mostly falls back.", "Another proposed path, which might be lower, came to nothing in DFT."]}}, {"equation": "O–H* + Hf(NMe₂)₄ → O–Hf(NMe₂)₃* + HNMe₂, with further changes of bonds", "doubts": ["Some of these results are doubtful; see the notes after them."], "notes_on_the_results": {"doubts": ["Its top is a constrained structure, and no saddle.", "A neighbouring proton served, and at the path's end its group hasn't got the reacting group's own in return.", "Bonds other than its own changed too, and the energies include that."]}}], "notes_on_the_results": {"doubts": ["D3's coefficients for W switch near these structures, by a step of about 0.13 eV for each such atom, so HSE06-D3(BJ)'s values are less sure."]}}, "HfO₂": {"cell": "1.19 nm², 105 atoms before the gas, 1×1 k-points and 540 eV", "doubts": ["Some of these results are doubtful; see the notes after them."], "whole_molecule": {"held_by": "1 bond between its Hf and the face's O, 1 bond between its N and the face's Hf and 1 hydrogen bond between its N and the face's H", "shortest_distances_Å": {"its Hf to the face's O": 2.13, "its N to the face's Hf": 2.33, "its N to the face's H": 1.88}, "its_most_stretched_bond": "Hf–N, by 11%", "bader_charge_of_the_bound_molecule_e": 0.07, "binding_energy_eV": {"r²SCAN+rVV10": -2.19, "rev-vdW-DF2": -1.83, "optB88-vdW": -2.14, "HSE06-D3(BJ)": -2.18, "ωB97M-V": -2.24, "spread": "0.41 eV (19%)"}, "vibrations": "calculated", "desorption": {"log10_rate_constant_per_second": {"r²SCAN+rVV10": [-2.5, 2.2, 5.5], "rev-vdW-DF2": [1.7, 5.7, 8.3], "optB88-vdW": [-1.9, 2.7, 5.9], "HSE06-D3(BJ)": [-2.4, 2.3, 5.5], "ωB97M-V": [-3.2, 1.7, 5.0], "spread": [4.9, 4.0, 3.3]}}}, "fastest_reaction_by_r²SCAN+rVV10_at_250_C": {"equation": "O–H* + Hf(NMe₂)₄ → O–Hf(NMe₂)₃* + HNMe₂", "doubts": ["Some of these results are doubtful; see the notes after them."], "sort": "exchange of its NMe₂ with the face's O–H", "lengths_at_its_top_Å": {"O–H, parting": 1.1, "H–N, forming": 1.5, "Hf–O, forming": 2.56}, "desorption_barrier_of_the_by_product_eV": {"r²SCAN+rVV10": 1.08, "rev-vdW-DF2": 0.94, "optB88-vdW": 1.08, "HSE06-D3(BJ)": 0.92, "ωB97M-V": 1.17, "spread": "0.25 eV (23%)"}, "vibrations": "calculated and estimated", "notes_on_the_results": {"doubts": ["Another proposed path, which might be lower, came to nothing in DFT."]}}, "other_reactions": [{"equation": "Hf(NMe₂)₄ → HfC₈H₂₄N₄(H)*, with what it took from the face in brackets", "no_result": "DFT followed it, but its top, its product or its rate was unsound, so its values are left out. As calculated it wasn't clearly faster than those that are given, though it might be."}, {"equation": "Hf(NMe₂)₄ → Hf(NMe₂)₃* + NMe₂*", "no_result": "DFT followed it, but its top, its product or its rate was unsound, so its values are left out. As calculated it wasn't clearly faster than those that are given, though it might be."}], "notes_on_the_results": {"doubts": ["The face has rearranged under the bound molecule, in that 1 of its Hf–O bonds parted. The binding includes that, and no barrier to it was searched for."]}}}, "inhibitor_on_the_clean_surfaces": {"oxidised W": {"doubts": ["Some of these results are doubtful; see the notes after them."], "whole_molecule": {"held_by": "no bond or hydrogen bond, going by distances", "shortest_distances_Å": {"its C to the face's H": 2.06}, "bader_charge_of_the_bound_molecule_e": 0.1, "binding_energy_eV": {"r²SCAN+rVV10": -0.91, "rev-vdW-DF2": -0.83, "optB88-vdW": -1.04, "HSE06-D3(BJ)": -0.84, "ωB97M-V": -0.9, "spread": "0.21 eV (23%)"}, "vibrations": "calculated", "desorption": {"log10_prefactor_per_second_at_250_C": 16.9, "log10_rate_constant_per_second": {"r²SCAN+rVV10": [7.5, 9.3, 10.5], "rev-vdW-DF2": [8.4, 10.0, 11.1], "optB88-vdW": [5.9, 8.0, 9.4], "HSE06-D3(BJ)": [8.3, 10.0, 11.1], "ωB97M-V": [7.6, 9.4, 10.6], "spread": [2.5, 2.0, 1.7]}}}, "fastest_reaction_by_r²SCAN+rVV10_at_250_C": {"equation": "O–H* + hexyne → O–(hexyne·H)*", "doubts": ["Some of these results are doubtful; see the notes after them."], "sort": "addition of the face's O–H across its C≡C bond", "lengths_at_its_top_Å": {"O–H, parting": 1.81, "H–C, forming": 1.15, "C–O, forming": 2.92}, "bader_charge_of_the_gas's_atoms_at_its_end_e": 0.74, "reaction_energy_eV": {"r²SCAN+rVV10": -1.81, "rev-vdW-DF2": -1.7, "optB88-vdW": -1.86, "HSE06-D3(BJ)": -1.91, "spread": "0.21 eV (12%)"}, "vibrations": "calculated", "log10_prefactor_per_second_at_250_C": 12.2, "notes_on_the_results": {"doubts": ["Its reaction energy is that of a lower form of the product, to which no way was calculated."]}}, "other_reactions": [{"equation": "hexyne → C₆H₉* + H*, by C–H scission", "doubts": ["Some of these results are doubtful; see the notes after them."], "r²SCAN+rVV10": {"reaction_energy_eV": 0.55}, "notes_on_the_results": {"doubts": ["At 250 °C its product mostly falls back.", "The total spin changes on its way, and that crossing wasn't calculated.", "A path with a saddle 0.18 eV lower was passed over, for its poorer product or its other stages."]}}], "notes_on_the_results": {"doubts": ["D3's coefficients for W switch near these structures, by a step of about 0.13 eV for each such atom, so HSE06-D3(BJ)'s values are less sure."]}}, "HfO₂": {"cell": "1.19 nm², 105 atoms before the gas, 1×1 k-points and 540 eV", "whole_molecule": {"held_by": "no bond or hydrogen bond, going by distances", "shortest_distances_Å": {"its C to the face's Hf": 2.91}, "bader_charge_of_the_bound_molecule_e": 0.02, "binding_energy_eV": {"r²SCAN+rVV10": -0.95, "rev-vdW-DF2": -0.77, "optB88-vdW": -1.01, "HSE06-D3(BJ)": -1.05, "ωB97M-V": -1.04, "spread": "0.28 eV (29%)"}, "vibrations": "calculated", "desorption": {"log10_prefactor_per_second_at_250_C": 17.0, "log10_rate_constant_per_second": {"r²SCAN+rVV10": [6.9, 8.8, 10.1], "rev-vdW-DF2": [9.0, 10.6, 11.6], "optB88-vdW": [6.2, 8.3, 9.6], "HSE06-D3(BJ)": [5.7, 7.9, 9.3], "ωB97M-V": [5.9, 8.0, 9.4], "spread": [3.3, 2.7, 2.3]}}}, "fastest_reaction_by_r²SCAN+rVV10_at_250_C": {"equation": "O–H* + hexyne → O–(hexyne·H)*", "doubts": ["Some of these results are doubtful; see the notes after them."], "sort": "addition of the face's O–H across its C≡C bond", "lengths_at_its_top_Å": {"O–H, parting": 0.99, "O–H, forming": 1.73, "O–C, forming": 2.08}, "bader_charge_of_the_gas's_atoms_at_its_end_e": 0.55, "reaction_energy_eV": {"r²SCAN+rVV10": -1.93, "rev-vdW-DF2": -1.78, "optB88-vdW": -1.92, "HSE06-D3(BJ)": -2.05, "ωB97M-V": -1.83, "spread": "0.27 eV (14%)"}, "vibrations": "calculated", "log10_prefactor_per_second_at_250_C": 10.8, "notes_on_the_results": {"doubts": ["Its top is that of an earlier step, on the one way that DFT traced back from its path's start, and another way might be lower."]}}}}, "inhibitor_layers": {"oxidised W": {"form": "a layer of C₆H₁₁ from hexyne, held by C–O bonds, in place of some of the face's H (hexyne + H* → C₆H₁₁*)", "doubts": ["Some of these results are doubtful; see the notes after them."], "bonds_to_the_face": {"C–O": {"for_each_molecule": 1.0, "mean_Å": 1.37}}, "share_of_the_face_hidden_from_above": 0.85, "widest_opening_from_above_Å": 2.6, "face's_protons_left_in_the_cell": {"O–H": 2}, "energy_of_adding_the_first_eV": {"r²SCAN+rVV10": -1.87, "rev-vdW-DF2": -1.75, "optB88-vdW": -1.94, "HSE06-D3(BJ)": -1.93, "spread": "0.19 eV (10%)"}, "loss_by_heat": {"equation": "C₆H₁₁O* + H* → C₆H₁₂O", "doubts": ["The C₆H₁₂O that leaves is the enol. The ketone wasn't searched, and may leave sooner.", "Some of these results are doubtful; see the notes after them."], "reaction_energy_with_the_by_product_in_the_gas_eV": {"r²SCAN+rVV10": 2.13, "rev-vdW-DF2": 1.84, "optB88-vdW": 2.2, "HSE06-D3(BJ)": 1.71, "spread": "0.49 eV (23%)"}, "vibrations": "calculated", "log10_rate_per_molecule_per_second": {"r²SCAN+rVV10": [-8.2, -4.2, -1.5], "rev-vdW-DF2": [-6.7, -3.0, -0.5], "optB88-vdW": [-7.0, -3.2, -0.7], "HSE06-D3(BJ)": [-9.1, -4.9, -2.1], "spread": [2.4, 1.9, 1.6]}, "notes_on_the_results": {"doubts": ["D3's coefficients for W switch near these structures, by a step of about 0.13 eV for each such atom, so HSE06-D3(BJ)'s values are less sure.", "The step C₆H₁₁O* + H* → C₆H₁₂O uses up a cell's 2 remaining acidic H, so by itself it can take at most 2 of its 4 molecules, and only thins the layer.", "The layer is crowded, in that its weakest molecule gains 0.4 eV less than a lone one in r²SCAN+rVV10. Any one molecule's loss can relieve that, so a fast loss may only thin the layer."]}}, "loss_by_H₂O": {"equation": "C₆H₁₁O* + H₂O → C₆H₁₂O + OH*", "doubts": ["The C₆H₁₂O that leaves is the enol. The ketone wasn't searched, and may leave sooner.", "Some of these results are doubtful; see the notes after them."], "reaction_energy_with_the_by_product_in_the_gas_eV": {"r²SCAN+rVV10": 0.48, "rev-vdW-DF2": 0.4, "optB88-vdW": 0.69, "HSE06-D3(BJ)": 0.62, "spread": "0.29 eV (60%)"}, "vibrations": "calculated", "log10_rate_per_molecule_per_second": {"r²SCAN+rVV10": [-12.1, -9.6, -7.8], "rev-vdW-DF2": [-12.2, -9.6, -7.9], "optB88-vdW": [-11.9, -9.4, -7.7], "HSE06-D3(BJ)": [-14.1, -11.2, -9.2], "spread": [2.2, 1.8, 1.5]}, "notes_on_the_results": {"doubts": ["D3's coefficients for W switch near these structures, by a step of about 0.13 eV for each such atom, so HSE06-D3(BJ)'s values are less sure.", "The layer is crowded, in that its weakest molecule gains 0.4 eV less than a lone one in r²SCAN+rVV10. Any one molecule's loss can relieve that, so a fast loss may only thin the layer."]}}, "notes_on_the_results": {"doubts": ["D3's coefficients for W switch near these structures, by a step of about 0.13 eV for each such atom, so HSE06-D3(BJ)'s values are less sure."]}}, "HfO₂": {"no_layer": "No layer was built, since by r²SCAN+rVV10 the whole molecule leaves within a second even at 100 °C, and no reaction that was found would leave a lasting product within an hour at 1 kPa and up to 400 °C."}}, "precursor_on_a_full_layer": {"oxidised W": {"doubts": ["Some of these results are doubtful; see the notes after them."], "not_searched": ["The layer leaves no site for a reaction in which the face's O–H bond parts.", "The clean face's reaction Hf(NMe₂)₄ → Hf(NMe₂)₃* + NMe₂* wasn't searched here."], "whole_molecule": {"held_by": "no bond or hydrogen bond, going by distances", "shortest_distances_Å": {"its H to an inhibitor's H": 2.13}, "height_of_its_Hf_above_the_undisturbed_layer's_highest_heavy_atom_Å": 1.4, "bader_charge_of_the_bound_molecule_e": 0.02, "binding_energy_eV": {"r²SCAN+rVV10": -0.75, "rev-vdW-DF2": -0.56, "optB88-vdW": -0.96, "HSE06-D3(BJ)": -0.7, "spread": "0.40 eV (53%)"}, "vibrations": "estimated", "desorption": {"log10_prefactor_per_second_at_250_C": 19.1, "log10_rate_constant_per_second": {"r²SCAN+rVV10": [11.5, 13.0, "at once"], "rev-vdW-DF2": ["at once", "at once", "at once"], "optB88-vdW": [9.0, 11.0, 12.2], "HSE06-D3(BJ)": [12.0, "at once", "at once"]}}}, "notes_on_the_results": {"doubts": ["D3's coefficients for W switch near these structures, by a step of about 0.13 eV for each such atom, so HSE06-D3(BJ)'s values are less sure."]}}}, "precursor_on_a_layer_with_one_molecule_missing": {"oxidised W": {"doubts": ["Some of these results are doubtful; see the notes after them."], "not_searched": ["The layer leaves no site for a reaction in which the face's O–H bond parts.", "The clean face's reaction Hf(NMe₂)₄ → Hf(NMe₂)₃* + NMe₂* wasn't searched here."], "whole_molecule": {"held_by": "no bond or hydrogen bond, going by distances", "shortest_distances_Å": {"its H to the face's W": 2.95}, "height_of_its_Hf_above_the_undisturbed_layer's_highest_heavy_atom_Å": 0.7, "bader_charge_of_the_bound_molecule_e": 0.06, "binding_energy_eV": {"r²SCAN+rVV10": -0.96, "rev-vdW-DF2": -0.85, "optB88-vdW": -1.29, "HSE06-D3(BJ)": -1.06, "spread": "0.44 eV (46%)"}, "vibrations": "estimated", "desorption": {"log10_prefactor_per_second_at_250_C": 19.1, "log10_rate_constant_per_second": {"r²SCAN+rVV10": [9.0, 10.9, 12.2], "rev-vdW-DF2": [10.4, 12.0, "at once"], "optB88-vdW": [5.0, 7.7, 9.5], "HSE06-D3(BJ)": [7.9, 10.0, 11.5], "spread": [5.4, 4.3, null]}}}, "notes_on_the_results": {"doubts": ["D3's coefficients for W switch near these structures, by a step of about 0.13 eV for each such atom, so HSE06-D3(BJ)'s values are less sure."]}}}, "comparison": {"about": "These are calculated steps on ideal slabs, and no forecast of whether or where a film grows, even where the methods agree. A rule that we built on such steps called 22 of 50 published cases of selective deposition rightly (44%), where always saying “no selectivity” gets 25. What follows comes from the same states as the rates above. The precursor's uptake is how often an empty site gains it for at least a second. Where the bound molecule stays that long, every collision is assumed to count, less any that a calculated saddle before that state turns back. Otherwise it's the collisions times the chance of its likeliest reaction that leaves its central atom there. It has a range where a product can fall back or carry that atom off, or where the whole molecule, if it ignored its neighbours, would fill most sites but leaves within a second, as the further step that uses that state up takes a second or no time. Where r²SCAN+rVV10 has a by-product leave within that second, its calculated exit is the further step, and gives no range. By our own criterion the inhibitor stays where a lone molecule takes the layer's form within 100 s at 100 Pa, and then can't return to the gas within a second. A form that loses an H to a metal, or an acidic one to a bare metallic nitride's N or a metal's adsorbed O (whose hop to the metal is assumed), stays instead unless it's over 0.2 eV uphill in free energy, with that H adsorbed or gone as H₂ at 0.1 Pa, and always where we lack the H's energy. The layer is then taken to be complete, unless heat removes one of its molecules, or takes one over the top of a scission on a metal (other than a β hydrogen's), within a second, which may only thin it, and the precursor then has no rate. Nor has it where a form that wouldn't last crosses such a top, or loses one of two fragments other than H, sooner than it returns to the gas. Otherwise, where no form stays the surface is taken to be clean, though a few molecules may still break there, and where only another form does, whose layer wasn't calculated, the precursor has no rate. A layer is full by our own cut-off on what a further molecule gains, and a missing molecule's site is as it was before the inhibitor came. Further bonds, cross-links and reactions of a molecule's leftover ligands are left out, and only a few sorts of loss were searched. A form that has given off a by-product is assumed not to return, though on a hydroxylated oxide it might, by taking a neighbouring OH's proton.", "the_inhibitor's_fate": {"oxidised W": {"r²SCAN+rVV10": ["stays", "stays", "stays but may not fill its layer"], "rev-vdW-DF2": ["stays", "stays but may not fill its layer", "has no known fate (its layer's energies and a lone molecule's disagree)"], "optB88-vdW": ["stays", "stays", "has no known fate (its layer's energies and a lone molecule's disagree)"], "HSE06-D3(BJ)": ["stays", "stays", "stays but may not fill its layer"]}, "HfO₂": {"r²SCAN+rVV10": ["reacts too slowly to stay", "reacts too slowly to stay", "reacts too slowly to stay"], "rev-vdW-DF2": ["reacts too slowly to stay", "reacts too slowly to stay", "reacts too slowly to stay"], "optB88-vdW": ["reacts too slowly to stay", "reacts too slowly to stay", "reacts too slowly to stay"], "HSE06-D3(BJ)": ["reacts too slowly to stay", "reacts too slowly to stay", "reacts too slowly to stay"], "ωB97M-V": ["reacts too slowly to stay", "reacts too slowly to stay", "reacts too slowly to stay"]}}, "log10_of_the_precursor's_uptake_on_oxidised W_over_that_on_HfO₂": {"without the inhibitor": {"r²SCAN+rVV10": [0.0, 0.0, 0.0], "rev-vdW-DF2": [0.0, 0.0, -0.2], "optB88-vdW": [0.0, 0.0, 0.0], "HSE06-D3(BJ)": [0.0, 0.0, 0.0], "spread": [0.0, 0.0, 0.2]}}, "at_250_C": {"the inhibitor": "By r²SCAN+rVV10, on oxidised W the inhibitor stays, and on HfO₂ it reacts too slowly to stay.", "without the inhibitor": "By r²SCAN+rVV10, on oxidised W the precursor is taken up by reacting (Hf(NMe₂)₄ → HfC₈H₂₄N₄(H₂)*, with what it took from the face in brackets), at about 10^4 s⁻¹. On oxidised W DFT didn't search for a barrier on the way to that path's start, so the rate may be too high. On HfO₂ the precursor is taken up by reacting (O–H* + Hf(NMe₂)₄ → O–Hf(NMe₂)₃* + HNMe₂), at about 10^4 s⁻¹. Its calculated uptake is within tenfold on the two by all 4 methods. It's over 1 s⁻¹ on both by all 4 methods."}}}